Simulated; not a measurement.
{"formula": "Al2GeS", "space_group": "I-42d", "property": "Seebeck coefficient against doping and temperature", "of": {"carriers": "electrons"}, "method": {"name": "Boltzmann equation at a constant relaxation time, on r²SCAN's bands with spin–orbit coupling", "program": "The DFT code and BoltzTraP2 26.3.1", "known_error": "In our only tests with gaps over 1 eV in r²SCAN, on three oxides and TiCoSb, whose gaps reach 2.2 eV, it fell short of all 14 measured coefficients, typically by a third."}, "notes": ["BoltzTraP2 interpolated the bands from 312 k-points that symmetry leaves distinct, and misses further points near the edges by about 1 meV.", "Each mass is that of one parabolic band with as many electrons and the same conductivity or Seebeck coefficient.", "The values without an axis are for grains of all orientations side by side.", "While one sign of carrier conducts, the coefficient depends on how the relaxation time changes with energy, and not on its length. The second set of values has scattering in proportion to the density of states, which in doped crystals missed measurements by more, nearly always falling short, and sometimes had the wrong sign.", "Doping only moves the Fermi level in the static crystal's bands, which is crude at 10²¹ per cm³. Phonon drag and polarons are left out, and whether the crystal can be so doped or so heated isn't calculated.", "The remaining notes are on the crystal's structure and ground state.", "The gap in r²SCAN is typically 20 to 30% too narrow, by our tests."], "caution": "Some of these results are doubtful; see the notes after them.", "structure": {"cell": {"a": 5.563, "c": 11.317}, "sites": [["Al", "8d", 0.2485, 0.25, 0.125], ["Ge", "4a", 0, 0, 0], ["S", "4b", 0, 0, 0.5]], "relaxed_in": "r²SCAN", "starting_structure": "a calculated one from the Alexandria database"}, "values": {"net_doping_per_cm3": [1e+18, 1e+19, 1e+20, 1e+21], "seebeck_coefficient_microvolt_per_K": {"300 K": [-421, -232, -88, -27], "600 K": [-528, -332, -159, -53], "900 K": [-593, -396, -212, -79]}, "seebeck_coefficient_with_scattering_by_density_of_states_microvolt_per_K": {"300 K": [-359, -177, -48, -8], "600 K": [-459, -265, -98, -19], "900 K": [-518, -321, -141, -30]}, "seebeck_coefficient_by_axis_microvolt_per_K": {"a": {"300 K": [-423, -233, -88, -30], "600 K": [-530, -335, -163, -59], "900 K": [-599, -402, -219, -86]}, "c": {"300 K": [-418, -231, -86, -19], "600 K": [-524, -328, -153, -39], "900 K": [-583, -386, -200, -62]}}, "conductivity_over_relaxation_time_1e18_per_ohm_m_s": {"300 K": [0.071, 0.69, 6.5, 55], "600 K": [0.066, 0.66, 6.4, 53], "900 K": [0.063, 0.63, 6.2, 52]}, "conductivity_over_relaxation_time_by_axis_1e18_per_ohm_m_s": {"a": {"300 K": [0.066, 0.65, 6.1, 57], "600 K": [0.063, 0.62, 6.1, 56], "900 K": [0.061, 0.61, 6.0, 55]}, "c": {"300 K": [0.081, 0.78, 7.4, 50], "600 K": [0.074, 0.74, 7.0, 48], "900 K": [0.068, 0.68, 6.5, 45]}}, "undoped_seebeck_coefficient_microvolt_per_K": {"900 K": -453}, "undoped_seebeck_coefficient_with_scattering_by_density_of_states_microvolt_per_K": {"900 K": -808}, "undoped_seebeck_coefficient_by_axis_microvolt_per_K": {"a": {"900 K": -479}, "c": {"900 K": -409}}, "undoped_conductivity_over_relaxation_time_1e18_per_ohm_m_s": {"900 K": 0.0016}, "undoped_conductivity_over_relaxation_time_by_axis_1e18_per_ohm_m_s": {"a": {"900 K": 0.0015}, "c": {"900 K": 0.0017}}, "undoped_carriers_of_each_sign_per_cm3": {"900 K": 1.9e+16}, "fermi_level_above_the_conduction_band_bottom_eV": {"300 K": [-0.06, 0.01, 0.12, 0.44], "600 K": [-0.18, -0.06, 0.1, 0.43], "900 K": [-0.33, -0.15, 0.06, 0.42]}, "conductivity_mass_in_electron_masses": {"300 K": [0.4, 0.41, 0.43, 0.51], "600 K": [0.42, 0.43, 0.44, 0.53], "900 K": [0.44, 0.45, 0.46, 0.54]}, "seebeck_mass_in_electron_masses": {"300 K": [0.57, 0.58, 0.66, 0.9], "600 K": [0.65, 0.66, 0.72, 0.9], "900 K": [0.72, 0.73, 0.77, 0.92]}, "highest_power_factor_over_relaxation_time_1e10_W_per_m_K2_s": {"300 K": 5.3, "600 K": 18, "900 K": 35}, "doping_at_that_power_factor_per_cm3": {"300 K": 2e+20, "600 K": 3e+20, "900 K": 4e+20}, "seebeck_coefficient_at_that_power_factor_microvolt_per_K": {"300 K": -59, "600 K": -95, "900 K": -118}, "with_a_coefficient_of_at_least_100_microvolt_per_K": {"highest_power_factor_over_relaxation_time_1e10_W_per_m_K2_s": {"300 K": 5.0, "600 K": 18}, "doping_at_that_power_factor_per_cm3": {"300 K": 7e+19, "600 K": 3e+20}, "seebeck_coefficient_at_that_power_factor_microvolt_per_K": {"300 K": -101, "600 K": -102}}, "gap_of_these_bands_eV": 1.48}, "ground_state": {"method": "r²SCAN", "program": "dft", "energy_above_hull_meV_per_atom": 41, "magnetic_order": "none"}, "notes_on_the_results": {"notes": ["The bands have a gap of 1.48 eV, against a gap of 1.49 eV without spin–orbit coupling.", "Within 0.3 eV of their bottom, the conduction bands have minima at a point near k = (0, 0, 0.92) (2 valleys) and at Γ (one valley, 0.17 eV higher). Here k is in the reciprocal axes of the conventional cell. Valleys with a barrier of under 15 meV between them count as one.", "The undoped values hang on the gap, and the coefficient above all on the assumption that electrons and holes have the same relaxation time. At 900 K they hold only for a perfect crystal, since a real one's defects can outnumber so few carriers. At 900 K the coefficient can be tens of μV/K off, since the sums count no state over 18 kT from the Fermi level. At 300 and 600 K the gap is too wide for the sums to give them.", "The highest power factor is sought among the dopings of 10¹⁷ to 10²¹ per cm³ that give the coefficient the carriers' own sign, and leave the Fermi level within 0.5 eV of the gap. At 300 and 600 K its coefficient is under 100 μV/K in size, so the carriers' own conduction of heat would leave a poor thermoelectric."]}, "run_times": {"this_property": ["r²SCAN+SOC single point with band energies, 3 runs (8 atoms, 75 k-points): from 13 s (bands at 8 k-points) to 1.7 min (bands at 151 k-points) on 4 vCPUs (Intel Xeon), summing to 2.4 min.", "r²SCAN+SOC single point with band energies (8 atoms, 75 k-points, bands at 163 k-points): 28 s on 16 vCPUs (Intel Xeon).", "BoltzTraP2, band interpolation and Boltzmann transport (8 atoms, 18 bands, 312 irreducible k-points): 20 s on 4 vCPUs (AMD EPYC).", "BoltzTraP2, band interpolation and search for valleys (8 atoms, 18 bands, 312 irreducible k-points): 20 s on 4 vCPUs (AMD EPYC).", "Together these used 20 vCPU-minutes."]}}